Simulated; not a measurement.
{"formula": "FrGa(SeO4)2", "space_group": "C2/m", "property": "relaxed structure and formation energy", "method": {"name": "r²SCAN", "program": "dft", "known_error": "On oxides and halides in our tests, it missed measured formation enthalpies by 0.07 eV per atom and volumes by 1% on average."}, "notes": ["A learned potential took the relaxation's first steps, and DFT finished it. No distortion of lower symmetry was looked for, except any that an order of spins or orbitals brings, so the crystal may be unstable against one.", "The values with spin–orbit coupling rest on a further run, with no atom moved. All the others leave it out.", "The hull is built from a list of measured and predicted phases of these elements, in the same method. Most of those were relaxed by a learned potential and then loosely by DFT, which in a few left the potential's cell as it was.", "A label such as O1 counts that element's sites, in the structure's order.", "Our list of phases has no other structure of this formula, so none was compared.", "Nearly all the compounds of Fr from which the hull is built are copies of like elements' compounds, so a missing competing phase is likelier than usual.", "Francium has no stable isotope, so this crystal is radioactive.", "The gap in r²SCAN is typically 20 to 30% too narrow, by our tests."], "structure": {"cell": {"a": 8.331, "b": 5.395, "c": 8.989, "beta": 96.88}, "sites": [["Fr", "2a", 0, 0, 0], ["Ga", "2c", 0, 0, 0.5], ["Se", "4i", 0.3784, 0, 0.6731], ["O", "4i", 0.235, 0, 0.5301], ["O", "4i", 0.3195, 0, 0.8379], ["O", "8j", 0.0048, 0.253, 0.3407]], "relaxed_in": "r²SCAN", "before_relaxation": {"source": "a guess, made by putting other elements into another crystal's structure, with its cell estimated from like compounds, by learned potentials and a fit to DFT's volumes", "space_group": "C2/m", "cell": {"a": 8.395, "b": 5.426, "c": 8.784, "beta": 96.79}, "sites": [["Fr", "2a", 0, 0, 0], ["Ga", "2c", 0, 0, 0.5], ["Se", "4i", 0.3776, 0, 0.6791], ["O", "4i", 0.2345, 0, 0.5314], ["O", "4i", 0.3179, 0, 0.8487], ["O", "8j", 0.0058, 0.2526, 0.3356]]}}, "values": {"formation_energy_eV_per_atom": -1.223, "energy_above_hull_meV_per_atom": 0, "band_gap_eV": 3.74, "gap_is_direct": false, "least_direct_gap_eV": 3.81, "density_g_per_cm3": 4.79, "volume_Å3_per_atom": 16.71, "magnetic_order": "none", "formation_energy_with_spin_orbit_eV_per_atom": -1.221, "band_gap_with_spin_orbit_eV": 3.74, "least_direct_gap_with_spin_orbit_eV": 3.81, "dimensions_of_bonding": 3, "is_polar": false, "nearest_neighbours_Å": {"Se–O": 1.62, "Ga–O": 1.94, "Fr–O": 3.18}, "neighbours": {"Fr": "10 O (2 at 3.18, 4 at 3.34 and 4 at 3.35 Å)", "Ga": "6 O (2 at 1.94 and 4 at 1.98 Å) [GaO₆ octahedron]", "Se": "4 O (1 at 1.62, 1 at 1.65 and 2 at 1.66 Å) [SeO₄ tetrahedron, angles 106 to 116°]", "O1": "1 Se at 1.65 Å and 1 Ga at 1.94 Å (Se–O–Ga 137°)", "O2": "1 Se at 1.62 Å and 3 Fr (1 at 3.18 and 2 at 3.34 Å)", "O3": "1 Se at 1.66 Å, 1 Ga at 1.98 Å (Se–O–Ga 132°) and 1 Fr at 3.35 Å"}, "lowest_mixture_of_other_formulas": [{"formula": "Ga2(SeO4)3", "space_group": "R-3", "share_of_atoms": 0.472, "formation_energy_eV_per_atom": -1.039, "structure_is_by_analogy": true}, {"formula": "Fr2Se2O7", "space_group": "C2/c", "share_of_atoms": 0.458, "formation_energy_eV_per_atom": -1.182, "structure_is_by_analogy": true}, {"formula": "Ga2O3", "space_group": "C2/m", "share_of_atoms": 0.069, "formation_energy_eV_per_atom": -2.087, "structure_is_from": "the Materials Project"}], "energy_above_that_mixture_meV_per_atom": -46}, "notes_on_the_results": {"notes": ["Through its 6 O, Ga shares corners with 6 Se. Through its 4 O, Se shares corners with 3 Ga. That count leaves out Fr.", "The formation energy is relative to bcc Fr (a calculated form, as the solid has never been made), α-Ga, trigonal Se and O₂ molecules.", "The relaxed crystal is itself among the listed phases, one built by analogy with a form of CsGaSe₂O₈.", "No moments survive from a start with parallel spins.", "The band gap is indirect, from the zone-boundary point k = (1, 0, −0.5) to Γ. The least direct gap lies at Γ. Here k is in the reciprocal axes of the conventional cell."]}, "run_times": {"relaxation_and_ground_state": ["The learned potential PET-MAD, first guess at the structure, which DFT may not use (12 atoms): 11 s on 4 vCPUs (AMD EPYC).", "r²SCAN single point, 3 runs (12 atoms): from 8 s (36 k-points) to 32 s (50 k-points, spin-polarised) on 4 vCPUs, summing to 58 s.", "r²SCAN relaxation (12 atoms, 50 k-points, 7 steps): 61 s on 4 vCPUs (Intel Xeon).", "r²SCAN single point with band energies (12 atoms, 50 k-points, bands at 103 k-points): 11 s on 16 vCPUs (Intel Xeon).", "r²SCAN single point with band energies (12 atoms, 50 k-points, bands at 20 k-points): 11 s on 4 vCPUs (Intel Xeon).", "r²SCAN+SOC single point with band energies (12 atoms, 36 k-points, bands at 12 k-points): 18 s on 16 vCPUs (Intel Xeon).", "Together these used 17 vCPU-minutes."]}}